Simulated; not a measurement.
{"formula": "Ta6O13(TeO3)2", "space_group": "P6_3/m", "property": "point defect", "of": {"defect": "interstitial Te"}, "method": {"name": "DD-RSH-CAM supercell at one k-point, with the atoms held where r²SCAN+rVV10 left them after a search in PBEsol, and corrected for its size", "program": "VASP 6.6.1, with our DFT code for the band gap and the permittivities, and pydefect 0.10.1 for the correction"}, "notes": ["Charges from +4 to −2 were calculated, in a supercell of 162 atoms whose images lie 10.8 Å apart. There, at one mean-value k-point, away from Γ, VASP relaxed 23 defect structures with PBEsol, and then, with r²SCAN+rVV10, the best at each charge that the defect held. A relaxation stops, often at its first step in the second functional, once it is predicted to gain under 4 meV more in the first or 8 meV in the second, and that gain is counted. One that runs out of steps may have up to 50 meV left. The size correction (after Kumagai and Oba) uses a static permittivity of 25 to 31 by axis.", "The search stops at a charge of +4, though the defect has more electrons to lose. So a level may be missing where the Fermi level is low.", "Each charge's spin was chosen at a k-point that splits degenerate levels, and in PBEsol unless another came close there, so a higher one may be the true one. Only its likeliest places were calculated, so a lower one may have been missed. Only the nearest neighbours are listed, so longer bonds may be left out.", "The remaining notes are on the crystal's structure and ground state.", "In a wide-gap oxide of Ti, V, Nb, Ta, Mo or W, the gap in r²SCAN+rVV10 is typically 0 to 15% below the measured edge of absorption, by our tests."], "caution": "Some of these results are doubtful; see the notes after them.", "structure": {"cell": {"a": 6.228, "c": 20.575}, "sites": [["Ta", "12i", 0.0015, 0.3615, 0.1588], ["Te", "4f", "1/3", "2/3", 0.5123], ["O", "4f", "1/3", "2/3", 0.1384], ["O", "4f", "1/3", "2/3", 0.6672], ["O", "6h", 0.036, 0.415, 0.25], ["O", "12i", 0.0007, 0.7536, 0.1567], ["O", "12i", 0.057, 0.6324, 0.561]], "relaxed_in": "r²SCAN+rVV10", "starting_structure": "a guess, made by putting other elements into another crystal's structure, and relaxing or resizing it with learned potentials"}, "values": {"host_band_gap_eV": 5.29, "stable_charges": [4, 2, 0, -1, -2], "further_charges_may_be_stable": true, "transition_levels": [{"charges": "+4/+2", "above_valence_band_eV": 2.69, "below_conduction_band_eV": 2.59}, {"charges": "+2/0", "above_valence_band_eV": 3.3, "below_conduction_band_eV": 1.99}, {"charges": "0/-1", "above_valence_band_eV": 3.43, "below_conduction_band_eV": 1.85}, {"charges": "-1/-2", "above_valence_band_eV": 3.76, "below_conduction_band_eV": 1.52}]}, "ground_state": {"method": "r²SCAN+rVV10", "program": "our DFT code", "energy_above_hull_meV_per_atom": 0, "magnetic_order": "none"}, "notes_on_the_results": {"notes": ["VASP then ran DD-RSH-CAM on seven of the defect's structures and on the perfect cell, with the atoms held. Those are the states that were stable in r²SCAN or might become so, and the hybrid hasn't tested any other charge. The valence-band top is the perfect cell's highest level, moved by r²SCAN's step from its k-point to the true top, and the gap of 5.3 eV is DD-RSH-CAM's by our DFT code. These values leave out spin–orbit coupling, which narrows the ground state's gap by 0.05 eV. DD-RSH-CAM's share of exact exchange falls from 100% at short range to 20% at long range, which is the inverse of the crystal's electronic permittivity, and is half way between at 0.4 Å. Where a band edge is made of d levels whose shell isn't full, DD-RSH-CAM's gap can be far too wide: by 1 to 3 eV in the monoxides from MnO to NiO (Liu et al., 2020, J. Phys.: Condens. Matter 32, 015502). In our tests it is 0.7 eV too wide in TiO₂, whose shell is empty, and in LiCoO₂, whose cobalt has no moment, it is 6.5 eV where HSE06 gives 4.2.", "As the Fermi level rises through the gap, the defect's charge goes from +4 to +2, then 0, then −1, then −2. (+4/+2) lies 2.69 eV above the valence-band top and 2.59 eV below the conduction-band bottom. It takes more than one electron at once (negative U), and there the charge +3 lies 0.28 eV higher. (+2/0) lies 3.30 eV above the valence-band top and 1.99 eV below the conduction-band bottom. It takes more than one electron at once (negative U), and there the charge +1 lies 0.33 eV higher. (0/−1) lies 3.43 eV above the valence-band top and 1.85 eV below the conduction-band bottom. (−1/−2) lies 3.76 eV above the valence-band top and 1.52 eV below the conduction-band bottom.", "Counting from the valence-band top, the study from r²SCAN+rVV10's energies, in HSE06's gap of 4.3 eV, has (+4/+2) at 2.13 eV; (+2/−1) at 2.71 eV; (−1/−2) at 3.03 eV. That puts (+4/+2) 2.20 eV, (+2/−1) 1.62 eV and (−1/−2) 1.31 eV below HSE06's conduction-band bottom.", "At a charge of +4, it has 6 O at 2.03 to 2.31 Å. At a charge of +2, it has 3 O at 2.03 to 2.21 Å. At a charge of 0, it has 1 O at 2.10 Å. At a charge of −1, with one unpaired electron and 77% of the atoms' spin on one Te, it has 8 O at 2.83 to 3.45 Å and 2 Te at 3.01 to 3.13 Å. At a charge of −2, it has 2 Te at 2.85 to 2.94 Å, 7 O at 2.88 to 3.32 Å and 1 Ta at 3.13 Å, and one O atom has moved 0.9 Å away from it.", "At a charge of +4, DD-RSH-CAM leaves a force of 1.6 eV/Å, net of any in the perfect cell, on an atom, so that state might gain up to some tenths of an eV by relaxing."], "on_the_method": {"known_error": "This sort of defect wasn't checked systematically, but donors' levels deeper than 0.1 eV were 0.4 eV from measured ones on average, and anion vacancies' 0.2 eV."}}, "run_times": {"this_property": ["Our DFT code, r²SCAN DFPT permittivity and Born charges with their ground state (54 atoms, 32 k-points, further k-points of its own for the field's response): 42 s on 16 vCPUs (AMD EPYC).", "Our DFT code, RPA@r²SCAN dielectric matrix at one q-point with its ground state (54 atoms, 4 k-points, 2,883 empty bands, 100 eV screening cutoff): 4.9 min on 16 vCPUs (AMD EPYC).", "Our DFT code, DD-RSH-CAM single point (54 atoms, 9 k-points): 2.5 min on 16 vCPUs (AMD EPYC).", "Our DFT code, DD-RSH-CAM's screened stand-in single point with band energies (54 atoms, 9 k-points, bands at 3 k-points): 3.1 min on 32 vCPUs (AMD EPYC).", "Our DFT code, r²SCAN single point, 2 runs (54 atoms): 13 s (32 k-points) and 17 s (72 k-points) on 16 vCPUs.", "Our DFT code, r²SCAN single point with band energies, 4 runs (54 atoms): from 15 s (50 k-points, bands at 4 k-points) to 25 s (32 k-points, bands at 25 k-points) on 16 vCPUs (AMD EPYC), summing to 86 s.", "Our DFT code, HSE06 single point with band energies (54 atoms, 9 k-points, bands at 3 k-points): 2.7 min on 32 vCPUs (AMD EPYC).", "Our DFT code, r²SCAN DFPT Γ-point phonons, permittivity and Born charges with their ground state (54 atoms, 32 k-points, further k-points of its own for the field's response): 5.2 min on 16 vCPUs (AMD EPYC).", "pydefect, finite-size charge corrections, 31 runs: 2 to 5 s each on 4 vCPUs, summing to 94 s.", "Its runs, timed or not, include those on the perfect crystal, and the semilocal search for the defect's structures."]}}